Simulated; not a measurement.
{"formula": "ThMg2", "space_group": "Fd-3m", "property": "surface energy and work function", "of": {"face": "(1 1 0)", "terminations": ["Mg, with ThMg at 1.51 Å beneath it as cut", "ThMg, with Mg at 1.51 Å beneath it as cut"]}, "method": {"name": "r²SCAN on a slab", "program": "dft", "known_error": "In our r²SCAN tests, work functions were 0.2 eV too low on average and up to 0.7 (37 faces of 16 crystals), and five elements' mean surface energies within 21% of measurement; compounds' are untested."}, "notes": ["The surface stress is rough: in our test on one face of a metal, it went from 0.8 to 1.9 N/m with the mesh and the thickness.", "The cut breaks 27.0 Th–Mg (3.55 Å), 11.6 Mg–Mg (3.03 Å) and 3.9 Th–Th (3.71 Å) bonds per nm², for the two new faces together.", "The slab's two sides differ, so its energy and stress are their means, and any pair of numbers is in the order of the terminations.", "The slab is bare and stoichiometric. A learned potential (PET-OMat) chose its cut and starting positions, from which r²SCAN relaxed it, with its middle held. A reconstruction may have been missed, and no other thickness was tried.", "The values leave out spin–orbit coupling."], "structure": {"origin_choice": 2, "cell": {"a": 8.556}, "sites": [["Th", "8a", 0.125, 0.125, 0.125], ["Mg", "16d", 0.5, 0.5, 0.5]], "relaxed_in": "r²SCAN", "starting_structure": "a measured one from the Crystallography Open Database", "slab": {"atoms": 30, "thickness_A": 15.1, "surface_cell": {"a": 6.05, "b": 8.56, "gamma": 90.0}}}, "values": {"mean_surface_energy_J_per_m2": 1.08, "work_function_eV": [3.6, 3.52], "mean_tensile_surface_stress_averaged_over_directions_N_per_m": 0.6, "outer_atoms_move_out_from_slab_middle_A": [{"Mg": -0.01}, {"Th": -0.31, "Mg": 0.0}]}, "ground_state": {"method": "r²SCAN", "program": "dft", "energy_above_hull_meV_per_atom": 4, "magnetic_order": "none"}, "notes_on_the_results": {"notes": ["Another cut of this face gives 1.08 J/m²."]}, "run_times": {"this_property": ["The learned potential PET-OMat, first guess at the structure, which DFT may not use (6 atoms): 6 s on 4 vCPUs (Intel Xeon).", "The learned potential PET-OMat, screening and relaxations of candidate slabs, 4 runs (at most 112 atoms): from 32 s (1 face) to 2.4 min (7 faces) on 16 vCPUs (AMD EPYC), summing to 4.1 min.", "r²SCAN relaxation in a fixed cell (18 atoms, 36 k-points, cell with vacuum, 5 steps): 68 s on 4 vCPUs (AMD EPYC).", "r²SCAN relaxation in a fixed cell (48 atoms, 18 k-points, cell with vacuum, 4 steps): 4 s on one H100 GPU.", "r²SCAN relaxation in a fixed cell (60 atoms, 15 k-points, cell with vacuum, 5 steps): 2.0 min on 16 vCPUs (AMD EPYC).", "r²SCAN single point, 5 runs: from 20 s (6 atoms, 1,134 k-points) to 2.6 min (48 atoms, 45 k-points, cell with vacuum) on 4 vCPUs, summing to 6.5 min.", "r²SCAN single point (60 atoms, 35 k-points, cell with vacuum): 2.6 min on 16 vCPUs (AMD EPYC).", "r²SCAN relaxation in a fixed cell, 2 runs (cell with vacuum, 4 steps): 50 s (24 atoms, 36 k-points) and 56 s (30 atoms, 30 k-points) on 16 vCPUs (Intel Xeon).", "r²SCAN single point, 2 runs (cell with vacuum): 44 s (24 atoms, 81 k-points) and 55 s (30 atoms, 63 k-points) on 16 vCPUs (Intel Xeon).", "r²SCAN single point, 2 runs (6 atoms): 77 s (1,296 k-points) and 2.4 min (1,386 k-points) on 4 vCPUs (Intel Xeon).", "Together these used 4.0 vCPU-hours and 4 s of an H100.", "These runs were for 5 cuts of its faces together."]}}